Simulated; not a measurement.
{"formula": "BaTeS2", "space_group": "Imm2", "property": "refractive index and optical absorption", "method": {"name": "r²SCAN+rVV10 by independent particles, moved to HSE06's gap, without excitons, local fields, phonons or spin–orbit coupling", "program": "dft", "known_error": "In our tests on 54 crystals with direct gaps over 1.2 eV, it missed the refractive index measured below the gap by 3% on average, while Abbe numbers were about a quarter too high, and absorption near the edge was often only half the measured."}, "notes": ["Local fields, which are strong in a molecule or a molecular ion, would lower the index most along its bonds, and can halve the birefringence. If p, d or f levels of Te form a band edge, spin–orbit coupling mixes them, which can brighten a weak or forbidden transition, though not one that parity forbids, and can shrink the spread between polarisations.", "The onsets share the error of HSE06's gap. In our tests on 150 semiconductors to which it gave 1 to 4 eV, HSE06 missed the measured gap by 0.3 eV on average, and was up to about 1 eV too narrow in ionic ones.", "Coordinates of k are in the reciprocal axes of the conventional cell.", "The remaining notes are on the crystal's structure and ground state.", "Without spin–orbit coupling, a narrow gap in r²SCAN+rVV10 of a compound of Sb, Te, Hg or Tl can be too wide as well as too narrow."], "caution": "Some of these results are doubtful; see the notes after them.", "structure": {"cell": {"a": 5.018, "b": 8.851, "c": 5.477}, "sites": [["Ba", "2a", 0, 0, 0], ["Te", "2b", 0, 0.5, 0.0164], ["S", "4d", 0, 0.3016, 0.3168]], "relaxed_in": "r²SCAN+rVV10", "starting_structure": "a calculated one from the Alexandria database"}, "values": {"refractive_index_at_long_wavelengths": 2.42, "electronic_permittivity": 5.86, "refractive_index_at_589_nm": 2.69, "refractive_index_at_589_nm_by_polarisation": {"along a": 2.55, "along b": 2.9, "along c": 2.6}, "birefringence_at_long_wavelengths": 0.364, "birefringence_at_589_nm": 0.345, "abbe_number": null, "onset_of_direct_absorption_at_1_per_μm_eV": 2.13, "onset_above_band_gap_eV": 0.44, "onset_of_direct_absorption_at_10_per_μm_eV": 3.11, "direct_absorption_at_589_nm_per_μm": 0.7, "efficiency_of_an_ideal_solar_cell_0.5_μm_thick_by_direct_absorption_percent": 15.8}, "ground_state": {"method": "r²SCAN+rVV10", "program": "dft", "energy_above_hull_meV_per_atom": 62, "magnetic_order": "none"}, "notes_on_the_results": {"notes": ["Every transition is moved up by 0.61 eV, which makes the least direct gap 1.86 eV, as in HSE06. The band gap in HSE06 is 1.69 eV, and without phonons nothing is absorbed between the two.", "The transition across r²SCAN+rVV10's least direct gap, at the zone-boundary point k = (0, 1, 0), is forbidden or nearly so: its Kane energy 2|p|²/m is under 0.01 eV. The first transition at that point whose mean Kane energy is 1 eV or more lies 2.13 eV higher.", "Some polarisation reaches 1 per μm at 2.06 eV, and at 2.33 eV all of them do, a spread of 0.27 eV. By axis, it is first reached at 2.06 eV along a, 2.29 eV along b and 2.33 eV along c.", "Up to 9 eV, the mean ε₂, smoothed by 0.1 eV, has peaks of 4.0 at 3.5 eV, 6.9 at 4.9 eV and 8.2 at 7.1 eV.", "Light of 589 nm lies above the direct gap, so the index there is the real part of a complex one, which we haven't tested and which can change fast with the wavelength. The mean index rises by 0.1996 from 656 to 486 nm, for an Abbe number of 8.5, which doesn't count, since the crystal absorbs at or near those wavelengths.", "Sunlight (AM1.5G) offers 22.8 mA/cm² above the band gap of 1.69 eV, of which a film 500 nm thick on a mirror, with no reflection at its front, absorbs 12.5 by direct transitions. With only the radiative loss of a perfect absorber with that gap, a film's efficiency would be 15.8%.", "Spin–orbit coupling, which is left out, narrows the band gap by 0.05 eV, but hardly changes the least direct one.", "The remaining notes are on the crystal's structure and ground state.", "The crystal's relaxation moved far from the starting structure.", "The crystal's relaxation began in space group Cm with 4 atoms in the primitive cell, and ended within 0.03 Å of the higher symmetry of space group Imm2."]}, "run_times": {"this_property": ["HSE06 single point with band energies (4 atoms, 128 k-points, bands at 1 k-point): 16 s on 16 vCPUs (AMD EPYC).", "r²SCAN+rVV10 single point with independent-particle optics, 2 runs (4 atoms, 150 k-points): 21 s (1 k-point for the optics, 13 empty bands) and 5.5 min (27 empty bands, k·p interpolation between the k-points) on 4 vCPUs (AMD EPYC).", "Together these used 28 vCPU-minutes."]}}